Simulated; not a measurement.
{"formula": "Ba3RuO6", "space_group": "C2/m", "property": "lattice thermal conductivity", "of": {"temperature_K": 300}, "method": {"name": "harmonic phonons by finite displacements in r²SCAN", "program": "Our DFT code for the forces and phonopy 4.13 for the interpolation, with our own scripts for the force constants and sums", "known_error": "In our tests of r²SCAN, 11 of 136 crystals with a measured structure had an imaginary mode, and in 7 crystals whose lowest mode was at 20i to 73i cm⁻¹, VASP's lay within 9 cm⁻¹ of it."}, "notes": ["The electrons are smeared by 0.15 eV, which weakens any anomaly that comes from the Fermi surface.", "The k-points can move a metal's low modes far: in our tests a denser mesh raised one by half in one metal, and made a large imaginary one real in another.", "The spectrum is that of this magnetic state, and weak moments that the real metal lacks could hide an instability.", "Wavevectors q are in the reciprocal axes of the conventional cell.", "The remaining notes are on the crystal's structure and ground state.", "Without a U, r²SCAN can turn an insulating oxide or halide with moments into a metal.", "r²SCAN can give a metal moments that are too large, or that the real one lacks, and can choose the wrong order."], "caution": "Some of these results are doubtful; see the notes after them.", "structure": {"cell": {"a": 10.41, "b": 6.052, "c": 6.326, "beta": 123.18}, "sites": [["Ba", "2a", 0, 0, 0], ["Ba", "4i", 0.2394, 0, 0.7228], ["Ru", "2d", 0, 0.5, 0.5], ["O", "4i", 0.2955, 0, 0.2082], ["O", "8j", 0.0558, 0.2746, 0.3478]], "relaxed_in": "r²SCAN", "starting_structure": "a calculated one from the Alexandria database"}, "values": {"conductivity_W_per_m_K": null}, "ground_state": {"method": "r²SCAN", "program": "our DFT code", "energy_above_hull_meV_per_atom": 59, "magnetic_order": "antiferromagnetic", "kind_of_order_is_decided_in_this_method": false}, "notes_on_the_results": {"notes": ["No conductivity was calculated, since the Boltzmann equation needs every phonon to be real.", "There are imaginary modes at 3 of the 6 wavevectors that were calculated. The lowest calculated mode is 33i cm⁻¹ at q = (1/2, 1/2, 0). It has 73% of its kinetic energy on Ba and 27% on O. O moves furthest. So in r²SCAN the crystal would distort at 0 K, but that functional can invent such a mode in a magnetic metal. In our test it gave a stable ferromagnet (hcp Co) a mode of about 250i cm⁻¹ in two codes, where PBEsol has a real one at 266 cm⁻¹.", "The remaining notes are on the crystal's structure and ground state.", "The magnetic order is undecided, since the lowest states are too close to rank with confidence.", "The ground state leaves out spin–orbit coupling, which is strong on Ru, and can change or remove the moments, and with them the order and any gap."]}, "run_times": {"this_property": ["Our DFT code, r²SCAN single point, 134 runs (spin-polarised): from 32 s (20 atoms, 192 k-points) to 7.1 min (40 atoms, 240 k-points) on 16 vCPUs, summing to 4.8 h.", "phonopy, phonon spectrum and thermal properties from given force constants (10 atoms): 2 s on 4 vCPUs (Intel Xeon).", "phonopy, phonon density of states from given force constants (10 atoms): 1 s on 4 vCPUs (Intel Xeon).", "Together these used 77 vCPU-hours."]}}